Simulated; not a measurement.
{"formula": "Nb5Mo5Si6", "space_group": "Cm", "property": "plasma frequency and Fermi velocity", "method": {"name": "r²SCAN", "program": "The DFT code and BoltzTraP2 26.3.1", "known_error": "In our tests on 28 metals, its plasma frequencies missed the measured ones by 13% in the median and were mostly too high, most of all in the magnets Fe and FeSn, at 1.7 and 2.6 times the measured."}, "notes": ["BoltzTraP2 interpolated the bands from 1840 irreducible k-points. The sums over the Fermi surface are at 300 K, without spin–orbit coupling. The plasma frequency is Drude's, unscreened. All electrons are taken to have one mean free path λ, which isn't calculated. Correlations that make electrons heavier are left out."], "values": {"plasma_frequency_eV": 2.48, "rms_fermi_velocity_1e5_m_per_s": 2.49, "resistivity_times_mean_free_path_1e-16_ohm_m2": 21.9, "lowest_plasma_frequency_eV": 2.26, "highest_plasma_frequency_eV": 2.86, "resistivity_times_mean_free_path_along_best_axis_1e-16_ohm_m2": 17.0, "resistivity_times_mean_free_path_along_worst_axis_1e-16_ohm_m2": 26.6}, "structure": {"cell": {"a": 13.852, "b": 5.01, "c": 9.787, "beta": 134.79}, "sites": [["Nb", "2a", 0, 0, 0], ["Nb", "2a", 0.1545, 0, 0.7058], ["Nb", "2a", 0.5006, 0, 0.5542], ["Nb", "4b", 0.0769, 0.2497, 0.3525], ["Mo", "2a", 0.2984, 0, 0.147], ["Mo", "2a", 0.3567, 0, 0.7027], ["Mo", "2a", 0.6521, 0, 0.1514], ["Mo", "2a", 0.7992, 0, 0.9983], ["Mo", "2a", 0.8574, 0, 0.5604], ["Si", "2a", 0.2445, 0, 0.3497], ["Si", "2a", 0.4116, 0, 0.0173], ["Si", "2a", 0.7443, 0, 0.6867], ["Si", "2a", 0.9047, 0, 0.3493], ["Si", "4b", 0.0794, 0.2519, 0.857]], "relaxed_in": "r²SCAN", "starting_structure": "a calculated one from the Materials Project"}, "ground_state": {"method": "r²SCAN", "program": "dft", "energy_above_hull_meV_per_atom": 60, "magnetic_order": "none"}, "notes_on_the_results": {"notes": ["The plasma frequency is 2.86 eV at 21° from c and 2.26 across that direction, with a root mean square of 2.48. On their own k-mesh, these sums have 0.57 states per eV and atom at the Fermi level.", "The resistivity times λ is 17.0 × 10⁻¹⁶ Ω m² at 20° from the normal to the ab plane, 24.4 at 20° from a and 26.6 along b, with a harmonic mean of 21.9."]}, "run_times": {"this_property": ["r²SCAN single point with band energies, 8 runs (16 atoms, 180 k-points): from 19 s (bands at 94 k-points) to 66 s (bands at 920 k-points) on 16 vCPUs, summing to 6.1 min.", "BoltzTraP2, band interpolation and Boltzmann transport, 4 runs (16 atoms, 8 bands): from 3 s (94 irreducible k-points) to 19 s (1,840 irreducible k-points) on 4 vCPUs (AMD EPYC), summing to 29 s.", "Together these used 1.7 vCPU-hours."]}}